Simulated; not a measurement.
{"property": "core-level binding energies and their shifts (XPS)", "surface": "hydroxylated monoclinic HfO₂(001), with 7.6 bridging OH per nm²", "species": "pyridine (pyridine), adsorbed whole. Its N is bonded to 1 Hf of the surface.", "structure_from": "r²SCAN+rVV10 in our DFT code relaxed it, after a search with a learned potential. It's the lowest structure found in which the adsorbate stays whole, and its reactions, which may lead lower, weren't searched for. In that functional it lies at -1.13 eV from the clean slab and the free adsorbate.", "series": ["Core levels after adsorption of pyridine on hydroxylated HfO₂, changing its form and face", "Core levels after adsorption of pyridine on monoclinic HfO₂(001), changing how the surface is ended"], "slab": "The slab was cut from the bulk crystal, with 4 trilayers, of which the lowest is held. Water was split on it, at places that were sought with the learned potential PET-MAD and ranked in r²SCAN+rVV10. Its back has the same ending, which is held too. Here its cell has 21 H, 72 O, 32 Hf, 5 C and N in all, on 1.06 nm², which makes 0.95 of the added species per nm².", "definition": "A binding energy is the energy that takes one electron out of that atom's core shell, with the other electrons relaxed and the nuclei held, as in the main line of an X-ray photoelectron spectrum (XPS). It counts from the clean face's vacuum level, with the substrate's own lines held where they are on the clean face, as spectra are aligned in practice. A measured spectrum counts from the sample's Fermi level, and so lies several eV lower, so it's the distances between the lines here, the substrate's included, that compare with one. A shift is this line less the other, so that a positive one is a higher binding energy. Its initial-state part is the change in the depth of the shell's Kohn–Sham level without a hole, and its final-state part is the rest, which is negative where the hole is better screened. Satellites, multiplets and vibrations are left out.", "method": "Plane-wave PAW DFT in VASP 6.6.1, in r²SCAN, HSE06 and PBEsol, all on that one structure, with a cutoff of 450 eV, real-space projectors, Gaussian smearing of 0.05 eV, the Γ point, and the Coulomb kernel cut off across the vacuum. The PAW files are H, O, Hf_sv_GW, C and N_GW. Each energy is the difference of two self-consistent total energies, with and without the hole (ΔSCF). The hole is spherical and has no spin, and the rest of the core is frozen. The runs have no spin. The electron leaves the slab. Our own classical correction turns the thin slab, with a hole in every cell, into a thick solid with one hole. It treats the hole as a charge in a layered dielectric (after Komsa and Pasquarello, Phys. Rev. Lett. 110, 095505, 2013), whose permittivity is the slab's own answer to a field in r²SCAN. With a hole the bands' fillings are held, with few or no empty bands, so VASP's warnings of too few bands and of their order are expected. The energy is minimised until a step gains under 3 meV, or for at most 16 steps (twice, if those still gain over 30), in PBEsol from the ground state's orbitals, and then in each other functional from the last one's. That aims at the state which grows out of the ground state, though where the hole pulls an empty level down, electrons can drift into it. Charges are Bader's, from critic2, and count the hole's own. They're only a rough guide to a shift, since a hole makes its atom's basin swell, and the border between two atoms of one element moves easily. So a species' gain of Bader electrons overstates what the hole draws from the slab, most of all where its atom is bonded to the surface. A bond here is a distance within about 0.4 Å of the sum of two covalent radii.", "scale": "The calculation gives only differences, so each functional is made to match one measured line of each element, which no shift depends on: N 1s at 405.52 eV in NH3 gas (as given by Jana and Herbert, 2023); C 1s at 290.84 eV in CH4 gas (as given by Wang and Chong, 2025); Hf 4f7/2 at 14.2 eV from the Fermi level in hafnium (as given by the X-Ray Data Booklet), with HSE06 made to match r²SCAN on HfCl4 gas instead; O 1s at 539.9 eV in H2O gas (as given by Ozaki et al., 2016). ", "known_errors": "Our lab check was on OH, water and small molecules on oxides, half of them on TiO₂. r²SCAN missed 14 measured shifts between two lines of one element in one sample by 0.30 eV on average, or 11% of their mean size (HSE06 by 0.31 eV and PBEsol by 0.29 eV), and by 1.1 at most, and had the right sign in 14 of the 14 of 0.2 eV or more. It missed 4 distances between lines of unlike elements by 0.34 eV on average, or 0.16% (HSE06 by 0.26 eV and PBEsol by 0.53 eV), and by 0.5 at most. That met our own marks. It had no case like this one, with such a species on this sort of substrate, so these values' errors may be larger. A transition metal's own line in a compound is less sure: r²SCAN missed 6 measured shifts of Ti, Cr, Fe and Co between gases by 0.45 eV on average, or 18% (HSE06 by 0.30 eV). The scale of Hf is set in a metallic crystal, and carries over to other materials less well. On such scales r²SCAN's binding energies of gases were off from measurements by -0.1 to +0.1 eV for Sn, -1.2 to -0.3 eV for Ti, -1.1 to -0.3 eV for Cr, +0.3 to +0.4 eV for Fe and +0.2 to +0.9 eV for Co (at most 0.3%), and no other element was tested. A distance between such a line and another element's has that error too, and shifts between like compounds should be surer. On the molecules by which we chose the PAW files, r²SCAN's shifts differed on average from those of all-electron PySCF, whose whole core relaxes, by 0.04 eV for N (1%; 8 molecules; 0.02 eV in the final-state part alone), 0.05 eV for C (1%; 10 molecules; 0.03 eV in the final-state part alone), 0.04 eV for Hf (2%; 3 molecules; 0.25 eV in the final-state part alone) and 0.03 eV for O (2%; 8 molecules; 0.05 eV in the final-state part alone). In tests on a few insulators and semiconductors, a line moved by 0.03 eV on average and 0.16 at most with the holes twice as far apart, at the same coverage (21 holes, in PBEsol); by 0.03 eV on average and 0.10 at most with a thicker slab (9 holes, in PBEsol); by 0.01 eV on average and 0.08 at most with a finer k-mesh (15 holes, in PBEsol); by 0.03 eV on average and 0.13 at most with a cutoff of 600 eV and exact projectors (9 holes, in r²SCAN). Between our thin slabs of one compound, the distance of the substrate's own lines from each other varies by up to about 0.4 eV (0.7 in SrTiO₃). No shift of a surface species from a free molecule was checked against measurements, and such a one also has the error of the face's vacuum level. The lines are for this coverage, and include the field of the species in the other cells. In three PBEsol tests outside metals, a quarter of the coverage moved a line by 0.14 to 0.37 eV, or 14 to 27% of the species' change to the vacuum level. A line also depends on its structure: bonds 0.02 Å shorter moved one molecule's Hf 4f by 0.22 eV.", "substrate": {"about": "Its own lines are of a hole on one atom near the clean slab's middle, which is only 5 Å under its outermost atoms, moved by their initial-state shifts to the mean of that element's atoms there.", "binding_energy_eV": {"Hf 4f7/2": {"r²SCAN": 21.39, "HSE06": 21.39, "PBEsol": 21.0}, "O 1s": {"r²SCAN": 535.3, "HSE06": 535.31, "PBEsol": 535.4}}, "standard_deviation_of_those_atoms'_levels_in_r²SCAN_eV": {"Hf": 0.03, "O": 0.16}, "electronic_permittivity_in_the_slab's_middle_in_r²SCAN": 4.3, "change_of_the_vacuum_level_from_the_clean_face's_in_r²SCAN_eV": -1.2}, "lines": [{"line": "N 1s", "atom": "N1", "which_is": "N in pyridine, bonded to 2 C, and to Hf of the surface", "atoms_like_it_with_itself": 1, "bond_lengths_ang": {"C": [1.34, 1.34], "surface Hf": [2.42]}, "height_over_the_clean_face's_outermost_heavy_atom_ang": 1.1, "binding_energy_eV": {"r²SCAN": 404.92, "HSE06": 405.03, "PBEsol": 404.98}, "shifts": [{"from": "free pyridine's N bonded to 2 C", "eV": {"r²SCAN": 0.34, "HSE06": 0.42, "PBEsol": 0.29}, "initial-state_part_in_r²SCAN_eV": 1.76, "final-state_part_in_r²SCAN_eV": -1.42}], "in_r²SCAN": {"bader_charge_without_and_with_the_hole_e": [-1.35, -1.21], "species'_gain_of_bader_electrons_with_the_hole": 0.15, "correction_for_the_hole's_images_already_included_eV": 3.52}}, {"line": "C 1s", "atom": "C2", "which_is": "C in pyridine, bonded to H, N and C", "atoms_like_it_with_itself": 2, "bond_lengths_ang": {"H": [1.08], "N": [1.34], "C": [1.39]}, "height_over_the_clean_face's_outermost_heavy_atom_ang": 1.5, "binding_energy_eV": {"r²SCAN": 291.08, "HSE06": 291.2, "PBEsol": 291.06}, "shifts": [{"from": "free pyridine's C bonded to H, N and C", "eV": {"r²SCAN": -0.25, "HSE06": -0.2, "PBEsol": -0.33}, "initial-state_part_in_r²SCAN_eV": 1.0, "final-state_part_in_r²SCAN_eV": -1.25}], "in_r²SCAN": {"bader_charge_without_and_with_the_hole_e": [0.49, -0.71], "species'_gain_of_bader_electrons_with_the_hole": 0.14, "range_of_the_like_atoms'_initial-state_shifts_from_this_one_eV": [0.0, 0.2], "correction_for_the_hole's_images_already_included_eV": 3.56}}, {"line": "C 1s", "atom": "C3", "which_is": "C in pyridine, bonded to H and 2 C", "atoms_like_it_with_itself": 3, "bond_lengths_ang": {"H": [1.08], "C": [1.38, 1.39]}, "height_over_the_clean_face's_outermost_heavy_atom_ang": 3.1, "binding_energy_eV": {"r²SCAN": 290.7, "HSE06": 290.78, "PBEsol": 290.71}, "shifts": [{"from": "free pyridine's C bonded to H and 2 C (the one at 290.70 eV in r²SCAN, 1.39 and 1.39 Å from its heavy neighbours)", "eV": {"r²SCAN": -0.01, "HSE06": 0.04, "PBEsol": -0.1}, "initial-state_part_in_r²SCAN_eV": 1.09, "final-state_part_in_r²SCAN_eV": -1.1}], "in_r²SCAN": {"bader_charge_without_and_with_the_hole_e": [-0.02, -1.24], "species'_gain_of_bader_electrons_with_the_hole": 0.13, "range_of_the_like_atoms'_initial-state_shifts_from_this_one_eV": [-0.07, 0.29], "correction_for_the_hole's_images_already_included_eV": 3.65}}, {"line": "Hf 4f7/2", "atom": "Hf4", "which_is": "surface Hf bonded to 6 O, and to N of the species", "atoms_like_it_with_itself": 1, "bond_lengths_ang": {"O": [2.0, 2.06, 2.12, 2.14, 2.17, 2.25], "species N": [2.42]}, "height_over_the_clean_face's_outermost_heavy_atom_ang": -1.1, "binding_energy_eV": {"r²SCAN": 21.32, "HSE06": 21.32, "PBEsol": 20.94}, "shifts": [{"from": "the substrate's own line", "eV": {"r²SCAN": -0.07, "HSE06": -0.07, "PBEsol": -0.07}, "initial-state_part_in_r²SCAN_eV": -0.22, "final-state_part_in_r²SCAN_eV": 0.15}], "in_r²SCAN": {"bader_charge_without_and_with_the_hole_e": [2.63, 2.78], "correction_for_the_hole's_images_already_included_eV": 3.08}}], "agreement_of_the_functionals": {"shifts_whose_sign_they_agree_on": 2, "shifts_whose_sign_they_disagree_on": 0, "other_shifts_within_0.1_eV_of_zero_in_one_or_more": 2, "their_mean_span": "0.10 eV, or 60% of the shifts' mean size"}, "clean_face's_top_atoms'_binding_energies_in_r²SCAN_eV": ["Hf bonded to 6 O, 1.2 Å deep: 21.38", "Hf bonded to 7 O, 1.5 Å deep: 21.54"], "structure": {"about": "In Å, with z along the outward normal. The atoms with lines are numbered, and the rest of the species and the slab's nearest atoms follow.", "cell_ang": [[10.179, 0.0, 0.0], [0.0, 10.368, 0.0], [0.0, 0.0, 26.0]], "atoms": ["N1 0.00 0.00 0.00", "C2 0.22 1.26 0.39", "C3 1.12 -0.77 1.97", "Hf4 -0.91 -0.42 -2.20", "C 1.36 0.54 2.36", "C 0.45 -1.00 0.78", "C 0.90 1.57 1.56", "H 1.90 0.75 3.28", "H 1.46 -1.61 2.55", "H 0.28 -2.00 0.41", "H -0.16 2.03 -0.26", "H 1.07 2.61 1.81", "O -2.47 0.55 -1.40", "O 0.30 1.14 -2.81", "O -1.72 3.12 -1.16", "O -1.45 -1.91 -3.61", "O -1.71 -2.09 -1.12", "O 1.00 -1.45 -2.04", "O -1.95 0.61 -3.91", "H -2.12 3.31 -0.31", "H 1.57 -0.83 -1.54", "H -2.06 -1.97 -0.24", "O 0.93 3.76 -1.80", "H -3.57 -0.74 -1.51", "H 1.56 4.41 -1.42", "O 2.81 0.60 -1.39", "Hf 2.10 2.08 -2.57", "Hf -3.01 2.07 -2.58", "Hf -2.98 -3.11 -2.56", "O 3.32 -2.05 -1.12", "Hf -0.38 1.71 -4.82", "Hf -0.92 4.73 -2.34", "O -4.20 -1.47 -1.76", "Hf -2.59 -0.91 -5.25"]}, "run_times": ["the ground state of a slab in VASP, in PBEsol and then r²SCAN and then HSE06, with its answer to a field (131 atoms): 3,064 s on 16 vCPUs (Intel Xeon).", "a core hole of a slab in VASP, in PBEsol and then r²SCAN and then HSE06, 4 runs (131 atoms): 1,421 to 2,029 s each on 16 vCPUs (AMD EPYC, Intel Xeon)."]}